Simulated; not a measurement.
{"formula": "Mg14CrSb", "space_group": "P-6m2", "property": "relaxed structure and formation energy", "method": {"name": "r²SCAN", "program": "dft", "known_error": "On magnetic metals in our tests, it missed measured formation enthalpies by 0.08 eV per atom and volumes by 2% on average. Its competing phases and elements may have used any of our builds. Put on one zero, their energies agreed within 0.13 meV per atom in nine of ten, but about one magnetic run in fifty ended in another state."}, "notes": ["A learned potential took the relaxation's first steps, and DFT finished it. No distortion of lower symmetry was looked for, except any that an order of spins or orbitals brings, so the crystal may be unstable against one.", "The values with spin–orbit coupling rest on a further run, with no atom moved and the spins started along c. All the others leave it out.", "The hull is built from a list of measured and predicted phases of these elements, in the same method. Most of those were relaxed by a learned potential and then loosely by DFT, which in a few left the potential's cell as it was.", "In our tests the cohesive energies of 22 transition metals missed by 0.4 eV per atom on average, and a compound carries its elements' errors in proportion.", "The states at the Fermi level are averaged over about 0.1 eV.", "A label such as Mg1 counts that element's sites, in the structure's order.", "The relaxed crystal is itself among the listed phases, one from the Materials Project.", "r²SCAN puts the magnetic metals Cr, Fe and Co too low in energy beside many of their compounds, so one that has been made can seem unstable, most of all where that element is among its competing phases. In our tests, the formation energies of CoSb, Co₂P, Zr₂Co, HfCo₂, FeGe, FeSi and Cr₃Si lay about 0.1 to 0.2 eV per atom above measured ones, but those of Pt's alloys with Cr or Fe (CrPt₃, FePt, FePt₃ and Fe₃Pt) lay about as far below.", "r²SCAN can give a metal moments that are too large, or that the real one lacks, and can choose the wrong order."], "caution": "Some of these results are doubtful; see the notes after them.", "structure": {"cell": {"a": 6.317, "c": 10.204}, "sites": [["Mg", "2g", 0, 0, 0.2501], ["Mg", "3j", 0.8336, 0.1664, 0], ["Mg", "3k", 0.834, 0.166, 0.5], ["Mg", "6n", 0.4992, 0.5008, 0.245], ["Cr", "1c", "1/3", "2/3", 0], ["Sb", "1d", "1/3", "2/3", 0.5]], "relaxed_in": "r²SCAN", "before_relaxation": {"source": "a calculated one from the Alexandria database", "space_group": "P-6m2", "cell": {"a": 6.37, "c": 10.179}, "sites": [["Mg", "2g", 0, 0, 0.2511], ["Mg", "3j", 0.8334, 0.1666, 0], ["Mg", "3k", 0.8332, 0.1668, 0.5], ["Mg", "6n", 0.4985, 0.5015, 0.2439], ["Cr", "1c", "1/3", "2/3", 0], ["Sb", "1d", "1/3", "2/3", 0.5]]}}, "values": {"formation_energy_eV_per_atom": 0.001, "energy_above_hull_meV_per_atom": 81, "cohesive_energy_eV_per_atom": 1.87, "band_gap_eV": 0.0, "states_at_fermi_level_per_eV_per_atom": 0.38, "unenhanced_sommerfeld_coefficient_mJ_per_K2_per_mol_of_atoms": 0.89, "density_g_per_cm3": 2.42, "volume_Å3_per_atom": 22.04, "magnetic_order": "antiferromagnetic", "kind_of_order_is_decided_in_this_method": true, "net_moment_μB_per_formula_unit": 0.0, "formation_energy_with_spin_orbit_eV_per_atom": 0.001, "band_gap_with_spin_orbit_eV": 0.0, "states_at_fermi_level_with_spin_orbit_per_eV_per_atom": 0.38, "dimensions_of_bonding": 3, "is_polar": false, "nearest_neighbours_Å": {"Mg–Cr": 3.09, "Mg–Mg": 3.1, "Mg–Sb": 3.16}, "neighbours": {"Mg1": "12 Mg (6 at 3.13 and 6 at 3.16 Å) [anticuboctahedron]", "Mg2": "10 Mg at 3.10 to 3.16 Å and 2 Cr at 3.16 Å [anticuboctahedron]", "Mg3": "10 Mg at 3.13 to 3.18 Å and 2 Sb at 3.16 Å [anticuboctahedron]", "Mg4": "1 Cr at 3.09 Å, 10 Mg at 3.10 to 3.18 Å and 1 Sb at 3.17 Å [anticuboctahedron]", "Cr": "12 Mg (6 at 3.09 and 6 at 3.16 Å) [anticuboctahedron]", "Sb": "12 Mg (6 at 3.16 and 6 at 3.17 Å) [anticuboctahedron]"}, "lowest_mixture_of_other_formulas": [{"formula": "Mg", "share_of_atoms": 0.781}, {"formula": "Mg3Sb2", "space_group": "Ia-3", "share_of_atoms": 0.156, "formation_energy_eV_per_atom": -0.517, "structure_is_from": "the Materials Project"}, {"formula": "Cr", "share_of_atoms": 0.062}], "energy_above_that_mixture_meV_per_atom": 81}, "notes_on_the_results": {"notes": ["The formation energy is relative to hcp Mg, antiferromagnetic bcc Cr and rhombohedral Sb.", "The Mg₃Sb₂ in the mixture lies 21 meV per atom below its usual form, which is in space group P-3m1 (COD 1539534).", "Another structure of this formula, one from the Materials Project in space group Amm2, lies 3 meV per atom above the crystal, which counts as a tie, and has nearly the same volume.", "A non-collinear magnetic order, of which none was calculated, is likely to be lower.", "In its magnetic order, a distortion strains the crystal by up to 0.3%, which is averaged out in the structure that is given."]}, "run_times": {"relaxation_and_ground_state": ["The learned potential PET-OMat, first guess at the structure, which DFT may not use (16 atoms): 8 s on 4 vCPUs (Intel Xeon).", "r²SCAN single point (16 atoms, 48 k-points, spin-polarised): 17 s on 4 vCPUs (AMD EPYC).", "r²SCAN single point, 8 runs (spin-polarised): from 15 s (16 atoms, 196 k-points, light settings) to 4.1 min (32 atoms, 320 k-points) on 16 vCPUs, summing to 9.2 min.", "r²SCAN relaxation, 4 runs (spin-polarised, 4 steps): from 15 s (16 atoms, 144 k-points) to 4.8 min (32 atoms, 320 k-points) on 16 vCPUs, summing to 7.0 min.", "r²SCAN single point with band energies (32 atoms, 320 k-points, bands at 87 k-points, spin-polarised): 5.1 min on 16 vCPUs (Intel Xeon).", "r²SCAN single point with density of states (32 atoms, 45 k-points, 360-point k-mesh for the density of states, spin-polarised): 3.3 min on 16 vCPUs (Intel Xeon).", "r²SCAN+SOC single point with density of states (32 atoms, 45 k-points, 360-point k-mesh for the density of states): 5.7 min on 16 vCPUs (Intel Xeon).", "Together these used 8.1 vCPU-hours."]}}